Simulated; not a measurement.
{"formula": "Ti5Sn2C3", "space_group": "R-3m", "property": "Mössbauer parameters", "of": {"nucleus": "119Sn"}, "method": {"name": "r²SCAN", "program": "dft", "known_error": "In our tests its isomer shifts missed 27 measured ones by 0.12 mm/s on average, and its splittings were typically a quarter off, and too large for tin(II)."}, "notes": ["The parameters are for atoms at rest. Velocities are for the γ ray of 23.87 keV. The splitting has the sign of eQVzz, for the excited level's tabulated quadrupole moment Q of −132 mb (Stone, IAEA, INDC(NDS)-0833, 2021).", "The isomer shift is against CaSnO₃ or SnO₂, from the density at the nucleus by a straight line that is fitted to the measured shifts of 27 sites. How well it ranks similar crystals hasn't been tested.", "Spin–orbit coupling is left out, which can move the gradients at and beside Sn. In our tests it moved some heavy elements' by next to nothing, and Bi's in Bi₂Se₃ by over half."], "structure": {"cell": {"a": 3.149, "c": 48.572}, "sites": [["Ti", "3a", 0, 0, 0], ["Ti", "6c", 0, 0, 0.1895], ["Ti", "6c", 0, 0, 0.2855], ["Sn", "6c", 0, 0, 0.0957], ["C", "3b", 0, 0, 0.5], ["C", "6c", 0, 0, 0.3596]], "relaxed_in": "r²SCAN", "starting_structure": "a calculated one, made by putting other elements into a structure from the Materials Project or the Crystallography Open Database and relaxing it with the learned potential PET-OMat"}, "values": {"sites": {"Sn": {"isomer_shift_mm_per_s": 2.04, "quadrupole_splitting_mm_per_s": 2.43, "Vzz_1e21_V_per_m2": -29.3, "asymmetry": 0, "Vzz_axis": "along c"}}}, "ground_state": {"method": "r²SCAN", "program": "dft", "energy_above_hull_meV_per_atom": 0, "magnetic_order": "none"}, "notes_on_the_results": {"notes": ["By Löwdin's projections, Sn's valence shell holds 1.45 s and 2.93 p electrons, of which the p orbital along the axis of Vzz holds 1.26 electrons, and the two across it 0.84 each on average. These counts move charge from anions to cations, so they compare only between sites with like neighbours, and to about 0.03 electron. In our tests such counts followed large changes of a gradient, but not always those of about 10%. In a few test crystals an s electron was worth about +3.6 mm/s of shift, and a p electron −0.4."]}, "run_times": {"this_property": ["r²SCAN single point with electric field gradients, 2 runs (10 atoms): 10 s (1,600 k-points) and 19 s (2,704 k-points) on 16 vCPUs.", "r²SCAN single point (10 atoms, 625 k-points): 17 s on 4 vCPUs (AMD EPYC).", "Together these used 8.9 vCPU-minutes."]}}